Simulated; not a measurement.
{"formula": "Pt4SnSb3", "space_group": "Pmm2", "property": "electric field gradients and quadrupole couplings", "method": {"name": "r²SCAN", "program": "dft", "known_error": "These runs use's own PAW data, which differ from the ground state's."}, "notes": ["The gradients are for atoms at rest. Vzz is the tensor's principal value of largest size. A coupling is the size of eQVzz/h, for the isotope's tabulated quadrupole moment Q (Stone, IAEA, INDC(NDS)-0833, 2021). A site's number counts its element's sites in the structure's order.", "Spin–orbit coupling is left out, which can move the gradients at and beside Pt, Sn and Sb. In our tests it moved some heavy elements' by next to nothing, and Bi's in Bi₂Se₃ by over half."], "caution": "Some of these results are doubtful; see the notes after them.", "structure": {"cell": {"a": 4.167, "b": 5.505, "c": 7.222}, "sites": [["Pt", "2g", 0, 0.2505, 0], ["Pt", "2h", 0.5, 0.2496, 0.4987], ["Sn", "1a", 0, 0, 0.3321], ["Sb", "1b", 0, 0.5, 0.6641], ["Sb", "1c", 0.5, 0, 0.8329], ["Sb", "1d", 0.5, 0.5, 0.1688]], "relaxed_in": "r²SCAN", "starting_structure": "a guess, made by putting other elements into another crystal's structure, and relaxing or resizing it with learned potentials"}, "values": {"sites": {"Pt1": {"Vzz_1e21_V_per_m2": -9.66, "asymmetry": 0.1, "Vzz_axis": "towards a neighbouring Pt"}, "Pt2": {"Vzz_1e21_V_per_m2": -10.8, "asymmetry": 0.08, "Vzz_axis": "towards a neighbouring Pt"}, "Sn": {"Vzz_1e21_V_per_m2": 7.25, "asymmetry": 0.07}, "Sb1": {"Vzz_1e21_V_per_m2": -1.46, "asymmetry": 0.87, "isotope": "121Sb", "quadrupole_coupling_size_MHz": 19.2, "highest_NQR_line_MHz": 5.18}, "Sb2": {"Vzz_1e21_V_per_m2": null}, "Sb3": {"Vzz_1e21_V_per_m2": 2.32, "asymmetry": 0.34, "isotope": "121Sb", "quadrupole_coupling_size_MHz": 30.5, "highest_NQR_line_MHz": 8.96}}}, "ground_state": {"method": "r²SCAN", "program": "dft", "energy_above_hull_meV_per_atom": 8, "magnetic_order": "none"}, "notes_on_the_results": {"notes": ["In 10²¹ V/m², Vzz comes out as +0.03 (asymmetry 0.28) at Sb2. That isn't given as a value, since it changes much with the k-points.", "By Löwdin's projections in the DFT code, Pt1's d orbitals hold 9.05 electrons, and dxy + dx²−y² − (dxz + dyz)/2 − dz² is +0.05, with z along the axis of Vzz; Pt2's d orbitals hold 9.05 electrons, and dxy + dx²−y² − (dxz + dyz)/2 − dz² is +0.06, with z along the axis of Vzz. These counts move charge from anions to cations, so they compare only between sites with like neighbours, and to about 0.03 electron. A positive imbalance makes Vzz more positive, but uneven p orbitals, which aren't counted, often outweigh it.", "The gradient at Pt1 and Pt2 is what is left of large parts that cancel.", "At Sn, Sb1 and Sb3, a coarser mesh of k-points may change the gradient by up to a quarter, or by 0.04 × 10²¹ V/m² where it is small.", "We haven't compared a gradient at Pt1 and Pt2 with measurement, so the known error doesn't cover it.", "Where the asymmetry is near 1, Vzz's sign and axis say little."]}, "run_times": {"this_property": ["r²SCAN single point with electric field gradients (8 atoms, 2,464 k-points): 2.2 min on 4 vCPUs (Intel Xeon).", "r²SCAN single point with electric field gradients on a coarser k-mesh as a check (8 atoms, 1,134 k-points): 2.8 min on 4 vCPUs (Intel Xeon).", "r²SCAN single point (8 atoms, 540 k-points): 55 s on 4 vCPUs (AMD EPYC).", "Together these used 24 vCPU-minutes."]}}